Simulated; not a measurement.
{"formula": "Sc3Pd4Al4", "space_group": "Immm", "property": "optical response and colour of a metal", "method": {"name": "r²SCAN", "program": "dft", "known_error": "In our tests on 21 metals, its reflectance near 633 nm missed the measured one by 4 percentage points in the median, but by 19 to 28 in copper, TiN and AuAl₂, and in an earlier test by 38 in VN."}, "notes": ["The spectrum is that of independent particles, without local fields or spin–orbit coupling. The free electrons' damping isn't calculated, but taken as 0.1 eV. The transitions between bands are smeared by 0.1 eV, and their lifetimes, which would smooth peaks and dips, are left out.", "A reflectance is a flat surface's at normal incidence, and the colour is that of its mirror reflection in daylight. They and ε are means over polarisations. The film is free-standing and has that mean ε, and the sunlight is AM1.5G. The sphere is far smaller than the wavelength, and a value for a range is a mean over photon energy.", "The lowest plasmon is taken as the first energy at which ε₁ rises through zero with an ε₂ under 2, or under 5 if that zero is sharp. The strongest peak of energy loss can lie far higher. Over 8 eV ε₁ often grazes zero, so the plasmon can be many eV wide, and another zero could have counted. Its energy hasn't been tested against measurement."], "values": {"unscreened_plasma_energy_of_free_electrons_eV": 3.9, "least_unscreened_plasma_energy_over_polarisations_eV": 3.2, "polarisation_of_plasmon_and_onset": "along a", "lowest_plasmon_eV": 13.48, "interband_onset_eV": null, "reflectance_percent": {"450 nm": 50, "550 nm": 59, "633 nm": 63, "650 nm": 62}, "permittivity_at_633_nm": {"ε1": -8.3, "ε2": 21}, "interband_ε2": {"0.5 eV": 89, "0.75 eV": 50, "1 eV": 35, "1.25 eV": 30, "1.5 eV": 22, "2 eV": 19, "3 eV": 9.3, "5 eV": 7.6}, "plasmonic_quality_−ε1/ε2_at_633_nm": 0.4, "colour_CIELAB": {"L*": 81, "a*": 0, "b*": 8, "C*": 8}, "sunlight_absorbed_by_an_opaque_piece_percent": 36, "daylight_through_a_10_nm_film_percent": 28, "width_of_hyperbolic_range_eV": 0.0, "absorption_of_a_small_sphere_in_water_um2_per_um3": {"400 to 700 nm": 21, "700 to 1350 nm": 5.1}, "mean_interband_ε2_from_800_to_2500_nm": 41}, "structure": {"cell": {"a": 4.069, "b": 6.918, "c": 13.634}, "sites": [["Sc", "2a", 0, 0, 0], ["Sc", "4j", 0.5, 0, 0.3806], ["Pd", "4h", 0, 0.198, 0.5], ["Pd", "4i", 0, 0, 0.212], ["Al", "8l", 0, 0.2982, 0.3228]], "relaxed_in": "r²SCAN", "starting_structure": "a guess, made by putting other elements into a known structure and scaling its cell"}, "ground_state": {"method": "r²SCAN", "program": "dft", "energy_above_hull_meV_per_atom": 90, "magnetic_order": "none"}, "notes_on_the_results": {"notes": ["The free electrons' plasma energy is 3.90 eV (4.9 along a, 3.2 along b and 3.4 along c). The plasmon is given for light polarised along a, where the crystal conducts best. That polarisation's ε₁ first rises through zero at 3.00 eV, but with an ε₂ of 9.2 that is too damped to count as a plasmon. The lowest zero that is sharp, or has little loss, is the plasmon at 13.48 eV.", "For light polarised along a, the ε₂ of the transitions between bands is already over 1 at 0.3 eV, the lowest energy that is looked at, so no onset is given. A clear window, in which it stays under 1 just above the plasmon, is looked for only where the plasmon lies under 5 eV.", "At 633 nm, depending on the polarisation, it reflects 61% along a, 67% along b and 60% along c, a contrast of 6 points by the unrounded values.", "The absorption of a small sphere of it in water has no strong, clear peak between 0.5 and 5 eV, but rises to 65 μm² per μm³ by 5 eV. The sphere's plasmon needs ε₁ near −3.5 and a small ε₂.", "From 3.01 eV to 3.94 eV, ε₁ is negative for one polarisation and positive for another, and that is the widest of several such stretches. But to count as hyperbolic it has to be larger in size than ε₂ in both, and no such range is 0.05 eV wide. Within that stretch it comes nearest at 3.28 eV, where ε is 0.81 + 9.8i along a, −2.9 + 10i along b and −1.4 + 7.3i along c."]}, "run_times": {"this_property": ["r²SCAN single point with independent-particle optics (11 atoms, 432 k-points, 153 bands, k·p interpolation between the k-points): 2.9 min on 4 vCPUs (AMD EPYC)."]}}